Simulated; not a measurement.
{"formula": "LaRh4O8", "space_group": "R-3m", "property": "optical response and colour of a metal", "method": {"name": "r²SCAN", "program": "dft", "known_error": "In our tests on 21 metals, its reflectance near 633 nm missed the measured one by 4 percentage points in the median, but by 19 to 28 in copper, TiN and AuAl₂, and in an earlier test by 38 in VN."}, "notes": ["The spectrum is that of independent particles, without local fields or spin–orbit coupling. The free electrons' damping isn't calculated, but taken as 0.1 eV. The transitions between bands are smeared by 0.1 eV, and their lifetimes, which would smooth peaks and dips, are left out.", "A reflectance is a flat surface's at normal incidence, and the colour is that of its mirror reflection in daylight. They and ε are means over polarisations. The film is free-standing and has that mean ε, and the sunlight is AM1.5G. The sphere is far smaller than the wavelength, and a value for a range is a mean over photon energy.", "These are the figures of the magnetic order that is given, and can change much with that order. The plasma energy and colour can be far off if the moments are false. r²SCAN misplaces the f levels of La, so the transitions from or to them are unreliable.", "The lowest plasmon is taken as the first energy at which ε₁ rises through zero with an ε₂ under 2, or under 5 if that zero is sharp. The strongest peak of energy loss can lie far higher. Over 8 eV ε₁ often grazes zero, so the plasmon can be many eV wide, and another zero could have counted. Its energy hasn't been tested against measurement.", "The remaining notes are on the crystal's structure and ground state.", "Without a U, r²SCAN can turn an insulating oxide or halide with moments into a metal.", "r²SCAN can give a metal moments that are too large, or that the real one lacks, and can choose the wrong order."], "caution": "The crystal's structure or ground state is in some doubt; see the notes after the results.", "structure": {"cell": {"a": 6.156, "c": 16.311}, "sites": [["La", "3a", 0, 0, 0], ["Rh", "3b", 0, 0, 0.5], ["Rh", "9d", 0.5, 0, 0.5], ["O", "6c", 0, 0, 0.2228], ["O", "18h", 0.1664, 0.8336, 0.5626]], "relaxed_in": "r²SCAN", "starting_structure": "a calculated one from the Alexandria database"}, "values": {"unscreened_plasma_energy_of_free_electrons_eV": 0.59, "least_unscreened_plasma_energy_over_polarisations_eV": 0.07, "polarisation_of_plasmon_and_onset": "across c", "lowest_plasmon_eV": 9.73, "interband_onset_eV": null, "reflectance_percent": {"450 nm": 30, "550 nm": 24, "633 nm": 21, "650 nm": 20}, "permittivity_at_633_nm": {"ε1": 7.1, "ε2": 0.32}, "interband_ε2": {"0.5 eV": 4.1, "0.75 eV": 2.1, "1 eV": 1.3, "1.25 eV": 1.2, "1.5 eV": 0.65, "2 eV": 0.35, "3 eV": 5.1, "5 eV": 4.9}, "colour_CIELAB": {"L*": 56, "a*": -2, "b*": -8, "C*": 8}, "sunlight_absorbed_by_an_opaque_piece_percent": 79, "daylight_through_a_10_nm_film_percent": 79, "width_of_hyperbolic_range_eV": 0.09, "absorption_of_a_small_sphere_in_water_um2_per_um3": {"400 to 700 nm": 4.7, "700 to 1350 nm": 1.7}, "mean_interband_ε2_from_800_to_2500_nm": 1.6}, "ground_state": {"method": "r²SCAN", "program": "dft", "energy_above_hull_meV_per_atom": 60, "magnetic_order": "ferromagnetic", "kind_of_order_is_decided_in_this_method": false}, "notes_on_the_results": {"notes": ["The free electrons' plasma energy is 0.59 eV (0.7 across c and 0.1 along c). The plasmon is given for light polarised across c, where the crystal conducts best. That polarisation's ε₁ first rises through zero at 0.65 eV, but with an ε₂ of 3.9 that is too damped to count as a plasmon. With such a loss a zero counts only if its width is under a fifth of its energy, and this one's width is 0.33 eV. The lowest zero that is sharp, or has little loss, is the plasmon at 9.73 eV. By axis, the lowest plasmons are: none under 8 eV (a zero at 0.65 eV is too damped) across c and 7.94 eV along c.", "Up to 8 eV, the mean ε₂ of the transitions between bands has local peaks of 6.0 at 2.8 eV, 8.6 at 5.6 eV and 9.0 at 6.6 eV. For light polarised across c, the ε₂ of the transitions between bands is already over 1 at 0.3 eV, the lowest energy that is looked at, so no onset is given. But it falls under 1 higher up. Counting only energies below 5 eV, it stays there longest from 1.48 eV, and that stretch ends at 2.35 eV. A clear window, in which it stays under 1 just above the plasmon, is looked for only where the plasmon lies under 5 eV.", "At 633 nm, depending on the polarisation, it reflects 22% across c and 19% along c, a contrast of 3 points.", "Between 0.5 and 5 eV, a small sphere of it in water absorbs with its most prominent peak at 4.08 eV, where its cross-section for each volume is 18 μm² per μm³ and ε is 4.7 + 4.7i for the polarisation that absorbs most. The sphere's plasmon needs ε₁ near −3.5 and a small ε₂.", "From 0.36 eV to 0.45 eV the crystal is hyperbolic: ε₁ is negative for one polarisation and positive for another, and in both larger in size than ε₂. The loss matters least at 0.40 eV, where ε is −13 + 12i across c and 5.5 + 0.12i along c. Its lower end is set by the negative ε₁, and just beyond it ε is −20 + 21i across c. Its upper end is set by the negative ε₁, and just beyond it ε is −7.6 + 7.9i across c.", "The remaining notes are on the crystal's structure and ground state.", "The magnetic order is undecided, since a rougher run with opposed spins, which are slight within the atomic spheres, ended near or below parallel spins and wasn't followed up.", "The ground state's Fermi level lies about 0.3 eV below a gap of about 1.5 eV, with 1 hole between them for every 13 atoms."]}, "run_times": {"this_property": ["r²SCAN single point with independent-particle optics (13 atoms, 8×8×8 k-mesh, 152 bands, k·p interpolation between the k-points, spin-polarised): 68 s on 16 vCPUs (AMD EPYC)."]}}